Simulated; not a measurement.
{"material": "Sb(0001) on SrVO₃(110) (cubic perovskite structure)", "family": "metal films on metallic oxides", "design": {"metal": "Sb(0001)", "substrate": "SrVO3(110)"}, "interface": "Sb(0001) on SrVO₃(110) (cubic perovskite structure)", "metal_structure": "α-arsenic", "model": "A clean film on a clean face, at 0 K. It is strained to a common cell with at least six of its atoms to a layer, and never to a smaller one or a multiple of that, even where the two lattices match, so it usually meets the face at many different sites. The work of adhesion is the work to part them, or twice the metal's surface energy if that is less. The contact angle follows from it by the Young–Dupré equation.", "method": "r²SCAN+rVV10 with PAW at 450 eV, in the DFT code. The learned potential PET-MAD searched for the face's reconstruction and the film's placing, and DFT relaxed the lowest that it found, with the ceramic's lower half held and the film's outer layers rigid. There is no dipole correction. Each material's crystal and surface energy, and an insulator's band edges, were calculated once beforehand, and aren't among this design's timed runs.", "check_against_measurements": {"summary": "No measurement of wetting was found for these crystals, so the values are unchecked. On insulating oxides and halides, the same method's changes were 0.73 J/m² off, against 0.84 for predicting none.", "properties": {}}, "warnings": ["This face is polar, so half of its outermost plane was moved to the slab's other side. A real one may be compensated otherwise."], "caution": "Some of these results are doubtful; see the notes after them.", "work_of_adhesion_J_per_m2": 0.4, "work_to_part_J_per_m2": 0.4, "work_to_part_before_sides_relax_J_per_m2": 0.42, "work_to_part_by_PET_MAD_J_per_m2": 0.21, "given_back_as_sides_relax_J_per_m2": {"film": 0.01, "ceramic": 0.02}, "contact_angle_degrees": 71, "metal_surface_energy_J_per_m2": 0.3, "ceramic_surface_energy_mean_of_both_faces_J_per_m2": 1.66, "first_layer_above_highest_ceramic_atom_angstrom": 2.46, "first_layer_to_nearest_ceramic_atom": {"Sb–O": {"least_angstrom": 3.17, "mean_angstrom": 3.45, "film_atoms": 7, "film_atoms_near_the_least": 4, "near_means_within_angstrom": 0.35}, "Sb–V": {"least_angstrom": 4.07, "mean_angstrom": 4.37, "film_atoms": 7, "film_atoms_near_the_least": 5, "near_means_within_angstrom": 0.35}, "Sb–Sr": {"least_angstrom": 3.6, "mean_angstrom": 3.89, "film_atoms": 7, "film_atoms_near_the_least": 4, "near_means_within_angstrom": 0.35}}, "in_the_top_angstrom_of_a_cell_of_the_bare_face": "1 O", "area_angstrom2": 123.7, "film_principal_strains": [0.0693, 0.0186], "angle_as_laid_between_film_shortest_in_plane_bond_and_face_shortest_repeat_degrees": 31.2, "k_mesh": [4, 2, 1], "crystals": ["SrVO₃ is indexed in Pm-3m, with a = 3.818 Å, as DFT relaxed it. It started from the Crystallography Open Database's entry 1512117, which PET-MAD relaxed first.", "Sb is indexed in R-3m, with a = 4.328 Å, c = 11.344 Å, as DFT relaxed it. It started from the Crystallography Open Database's entry 9009655, which PET-MAD relaxed first."], "structure_relaxed_by_PET_MAD": {"cell_angstrom": [[0.0, -7.636, 0.0], [16.198, -3.818, 0.0], [0.0, 0.0, 32.839]], "elements": ["O", "O", "O", "O", "O", "O", "V", "V", "V", "V", "V", "V", "O", "O", "O", "O", "O", "O", "Sr", "Sr", "Sr", "Sr", "Sr", "Sr", "O", "O", "O", "O", "O", "O", "O", "O", "O", "O", "O", "O", "V", "V", "V", "V", "V", "V", "O", "O", "O", "O", "O", "O", "Sr", "Sr", "Sr", "Sr", "Sr", "Sr", "O", "O", "O", "O", "O", "O", "O", "O", "O", "O", "O", "O", "V", "V", "V", "V", "V", "V", "O", "O", "O", "O", "O", "O", "Sr", "Sr", "Sr", "Sr", "Sr", "Sr", "O", "O", "O", "O", "O", "O", "O", "O", "O", "O", "O", "O", "V", "V", "V", "V", "V", "V", "O", "O", "O", "O", "O", "O", "Sr", "Sr", "Sr", "Sr", "Sr", "Sr", "O", "O", "O", "O", "O", "O", "Sb", "Sb", "Sb", "Sb", "Sb", "Sb", "Sb", "Sb", "Sb", "Sb", "Sb", "Sb", "Sb", "Sb", "Sb", "Sb", "Sb", "Sb", "Sb", "Sb", "Sb", "Sb", "Sb", "Sb", "Sb", "Sb", "Sb", "Sb", "Sb", "Sb", "Sb", "Sb", "Sb", "Sb", "Sb", "Sb", "Sb", "Sb", "Sb", "Sb", "Sb", "Sb"], "positions_angstrom": [[9.51, -5.726, 5.5], [4.111, -5.726, 5.5], [9.51, -9.543, 5.5], [4.111, -1.908, 5.5], [14.909, -5.726, 5.5], [14.909, -9.543, 5.5], [8.273, -5.718, 6.653], [2.874, -5.718, 6.653], [8.273, -9.536, 6.653], [2.874, -1.9, 6.653], [13.672, -5.718, 6.653], [13.672, -9.536, 6.653], [7.975, -7.637, 6.605], [2.576, -7.637, 6.605], [7.975, -3.819, 6.605], [2.576, -3.819, 6.605], [13.374, -7.637, 6.605], [13.374, -3.819, 6.605], [10.784, -7.632, 6.672], [5.385, -7.632, 6.672], [10.784, -3.814, 6.672], [5.385, -3.814, 6.672], [16.183, -7.632, 6.672], [16.183, -11.45, 6.672], [9.328, -5.727, 8.088], [3.929, -5.727, 8.088], [9.328, -9.545, 8.088], [3.929, -1.909, 8.088], [14.727, -5.727, 8.088], [14.727, -9.545, 8.088], [6.618, -5.727, 7.831], [1.218, -5.727, 7.831], [6.618, -1.909, 7.831], [1.218, -1.909, 7.831], [12.017, -5.727, 7.831], [12.017, -9.544, 7.831], [10.78, -5.728, 9.356], [5.38, -5.728, 9.356], [10.78, -9.545, 9.356], [5.38, -1.91, 9.356], [16.179, -5.728, 9.356], [16.179, -9.545, 9.356], [10.788, -7.635, 9.327], [5.389, -7.635, 9.327], [10.788, -3.817, 9.327], [5.389, -3.817, 9.327], [16.187, -7.635, 9.327], [16.187, -3.817, 9.327], [8.033, -7.636, 9.336], [2.634, -7.636, 9.336], [8.033, -3.818, 9.336], [2.634, -3.818, 9.336], [13.432, -7.636, 9.336], [13.432, -3.818, 9.336], [6.749, -5.727, 10.686], [1.35, -5.727, 10.686], [6.749, -1.909, 10.686], [1.35, -1.909, 10.686], [12.148, -5.727, 10.686], [12.148, -9.545, 10.686], [9.449, -5.727, 10.686], [4.049, -5.727, 10.686], [9.449, -9.545, 10.686], [4.049, -1.909, 10.686], [14.848, -5.727, 10.686], [14.848, -9.545, 10.686], [8.084, -5.726, 12.033], [2.685, -5.726, 12.037], [8.086, -1.91, 12.033], [2.684, -1.91, 12.037], [13.483, -5.726, 12.035], [13.484, -9.545, 12.035], [8.089, -7.635, 12.063], [2.7, -7.635, 12.063], [8.1, -3.819, 12.048], [2.69, -3.818, 12.051], [13.481, -7.636, 12.058], [13.504, -3.818, 12.054], [10.744, -7.636, 12.039], [5.347, -7.636, 12.034], [10.734, -3.818, 12.036], [5.333, -3.819, 12.037], [16.137, -7.636, 12.04], [16.143, -3.818, 12.035], [9.319, -5.723, 13.559], [3.917, -5.711, 13.561], [9.314, -9.551, 13.554], [3.912, -1.925, 13.559], [14.714, -5.74, 13.558], [14.713, -9.535, 13.557], [6.64, -5.706, 13.289], [1.238, -5.728, 13.288], [6.635, -1.933, 13.282], [1.236, -1.91, 13.287], [12.036, -5.702, 13.292], [12.032, -9.572, 13.284], [10.968, -5.724, 14.717], [5.569, -5.732, 14.713], [10.974, -9.542, 14.716], [5.573, -1.905, 14.709], [0.17, -1.905, 14.713], [0.174, -5.726, 14.715], [10.726, -7.64, 14.723], [5.305, -7.638, 14.698], [10.685, -3.816, 14.787], [5.318, -3.817, 14.786], [16.127, -7.639, 14.763], [16.078, -3.819, 14.735], [8.129, -7.633, 14.795], [2.728, -7.636, 14.801], [8.084, -3.817, 14.77], [2.7, -3.815, 14.796], [13.514, -7.632, 14.801], [13.506, -3.819, 14.773], [6.775, -5.78, 15.899], [1.389, -5.77, 15.893], [6.785, -1.856, 15.885], [1.381, -1.87, 15.895], [12.18, -5.737, 15.9], [12.2, -9.538, 15.883], [16.294, -11.409, 18.367], [14.075, -7.593, 18.421], [11.735, -11.418, 18.417], [20.915, -11.415, 18.363], [18.722, -15.224, 18.451], [25.599, -11.424, 18.388], [23.353, -15.232, 18.432], [16.366, -8.857, 19.81], [14.04, -12.66, 19.845], [11.734, -8.838, 19.797], [21.009, -8.865, 19.824], [18.64, -12.635, 19.811], [25.631, -16.505, 19.847], [23.288, -12.648, 19.785], [16.352, -13.863, 22.047], [14.038, -10.045, 22.047], [11.724, -6.227, 22.047], [20.98, -13.863, 22.047], [18.666, -10.045, 22.047], [25.608, -13.863, 22.047], [23.294, -10.045, 22.047], [16.352, -11.318, 23.558], [14.038, -7.5, 23.558], [11.724, -11.318, 23.558], [20.98, -11.318, 23.558], [18.666, -15.135, 23.558], [25.608, -11.318, 23.558], [23.294, -15.135, 23.558], [16.352, -8.772, 25.829], [14.038, -12.59, 25.829], [11.724, -8.772, 25.829], [20.98, -8.772, 25.829], [18.666, -12.59, 25.829], [25.608, -16.408, 25.829], [23.294, -12.59, 25.829], [16.352, -13.863, 27.339], [14.038, -10.045, 27.339], [11.724, -6.227, 27.339], [20.98, -13.863, 27.339], [18.666, -10.045, 27.339], [25.608, -13.863, 27.339], [23.294, -10.045, 27.339]]}, "structure_relaxed_by_DFT": {"cell_angstrom": [[0.0, -7.636, 0.0], [16.198, -3.818, 0.0], [0.0, 0.0, 32.839]], "elements": ["O", "O", "O", "O", "O", "O", "V", "V", "V", "V", "V", "V", "O", "O", "O", "O", "O", "O", "Sr", "Sr", "Sr", "Sr", "Sr", "Sr", "O", "O", "O", "O", "O", "O", "O", "O", "O", "O", "O", "O", "V", "V", "V", "V", "V", "V", "O", "O", "O", "O", "O", "O", "Sr", "Sr", "Sr", "Sr", "Sr", "Sr", "O", "O", "O", "O", "O", "O", "O", "O", "O", "O", "O", "O", "V", "V", "V", "V", "V", "V", "O", "O", "O", "O", "O", "O", "Sr", "Sr", "Sr", "Sr", "Sr", "Sr", "O", "O", "O", "O", "O", "O", "O", "O", "O", "O", "O", "O", "V", "V", "V", "V", "V", "V", "O", "O", "O", "O", "O", "O", "Sr", "Sr", "Sr", "Sr", "Sr", "Sr", "O", "O", "O", "O", "O", "O", "Sb", "Sb", "Sb", "Sb", "Sb", "Sb", "Sb", "Sb", "Sb", "Sb", "Sb", "Sb", "Sb", "Sb", "Sb", "Sb", "Sb", "Sb", "Sb", "Sb", "Sb", "Sb", "Sb", "Sb", "Sb", "Sb", "Sb", "Sb", "Sb", "Sb", "Sb", "Sb", "Sb", "Sb", "Sb", "Sb", "Sb", "Sb", "Sb", "Sb", "Sb", "Sb"], "positions_angstrom": [[9.51, -5.726, 5.5], [4.111, -5.726, 5.5], [9.51, -9.543, 5.5], [4.111, -1.908, 5.5], [14.909, -5.726, 5.5], [14.909, -9.543, 5.5], [8.273, -5.718, 6.653], [2.874, -5.718, 6.653], [8.273, -9.536, 6.653], [2.874, -1.9, 6.653], [13.672, -5.718, 6.653], [13.672, -9.536, 6.653], [7.975, -7.637, 6.605], [2.576, -7.637, 6.605], [7.975, -3.819, 6.605], [2.576, -3.819, 6.605], [13.374, -7.637, 6.605], [13.374, -3.819, 6.605], [10.784, -7.632, 6.672], [5.385, -7.632, 6.672], [10.784, -3.814, 6.672], [5.385, -3.814, 6.672], [16.183, -7.632, 6.672], [16.183, -11.45, 6.672], [9.328, -5.727, 8.088], [3.929, -5.727, 8.088], [9.328, -9.545, 8.088], [3.929, -1.909, 8.088], [14.727, -5.727, 8.088], [14.727, -9.545, 8.088], [6.618, -5.727, 7.831], [1.218, -5.727, 7.831], [6.618, -1.909, 7.831], [1.218, -1.909, 7.831], [12.017, -5.727, 7.831], [12.017, -9.544, 7.831], [10.78, -5.728, 9.356], [5.38, -5.728, 9.356], [10.78, -9.545, 9.356], [5.38, -1.91, 9.356], [16.179, -5.728, 9.356], [16.179, -9.545, 9.356], [10.788, -7.635, 9.327], [5.389, -7.635, 9.327], [10.788, -3.817, 9.327], [5.389, -3.817, 9.327], [16.187, -7.635, 9.327], [16.187, -3.817, 9.327], [8.033, -7.636, 9.336], [2.634, -7.636, 9.336], [8.033, -3.818, 9.336], [2.634, -3.818, 9.336], [13.432, -7.636, 9.336], [13.432, -3.818, 9.336], [6.749, -5.727, 10.686], [1.35, -5.727, 10.686], [6.749, -1.909, 10.686], [1.35, -1.909, 10.686], [12.148, -5.727, 10.686], [12.148, -9.545, 10.686], [9.449, -5.727, 10.686], [4.049, -5.727, 10.686], [9.449, -9.545, 10.686], [4.049, -1.909, 10.686], [14.848, -5.727, 10.686], [14.848, -9.545, 10.686], [8.08, -5.724, 12.023], [2.681, -5.725, 12.023], [8.081, -1.913, 12.023], [2.681, -1.912, 12.022], [13.479, -5.727, 12.022], [13.48, -9.546, 12.022], [8.085, -7.636, 12.054], [2.696, -7.636, 12.052], [8.094, -3.819, 12.035], [2.684, -3.819, 12.037], [13.478, -7.636, 12.046], [13.498, -3.819, 12.042], [10.74, -7.636, 12.034], [5.344, -7.636, 12.032], [10.73, -3.82, 12.035], [5.33, -3.82, 12.037], [16.133, -7.638, 12.037], [16.138, -3.819, 12.035], [9.306, -5.718, 13.547], [3.906, -5.709, 13.548], [9.304, -9.556, 13.544], [3.905, -1.929, 13.544], [14.705, -5.737, 13.544], [14.703, -9.536, 13.544], [6.626, -5.704, 13.28], [1.224, -5.727, 13.276], [6.624, -1.936, 13.274], [1.226, -1.911, 13.277], [12.024, -5.704, 13.28], [12.02, -9.57, 13.272], [10.963, -5.732, 14.704], [5.565, -5.736, 14.705], [10.967, -9.543, 14.7], [5.566, -1.908, 14.699], [0.166, -1.912, 14.702], [0.169, -5.732, 14.705], [10.712, -7.639, 14.687], [5.295, -7.638, 14.666], [10.677, -3.818, 14.77], [5.3, -3.819, 14.779], [16.113, -7.638, 14.739], [16.075, -3.818, 14.709], [8.11, -7.637, 14.768], [2.709, -7.639, 14.757], [8.081, -3.82, 14.764], [2.69, -3.819, 14.775], [13.498, -7.635, 14.771], [13.492, -3.821, 14.749], [6.777, -5.785, 15.879], [1.389, -5.763, 15.872], [6.78, -1.852, 15.867], [1.376, -1.874, 15.875], [12.177, -5.748, 15.878], [12.192, -9.526, 15.862], [16.287, -11.408, 18.329], [14.089, -7.593, 18.349], [11.724, -11.417, 18.36], [20.915, -11.417, 18.295], [18.732, -15.222, 18.372], [25.604, -11.424, 18.314], [23.352, -15.234, 18.362], [16.371, -8.856, 19.763], [14.03, -12.67, 19.805], [11.736, -8.847, 19.745], [21.005, -8.87, 19.77], [18.642, -12.65, 19.764], [25.621, -16.508, 19.8], [23.283, -12.659, 19.732], [16.352, -13.854, 21.985], [14.038, -10.037, 21.985], [11.724, -6.219, 21.985], [20.98, -13.854, 21.985], [18.666, -10.037, 21.985], [25.608, -13.854, 21.985], [23.294, -10.037, 21.985], [16.352, -11.309, 23.495], [14.038, -7.491, 23.495], [11.724, -11.309, 23.495], [20.98, -11.309, 23.495], [18.666, -15.127, 23.495], [25.608, -11.309, 23.495], [23.294, -15.127, 23.495], [16.352, -8.764, 25.766], [14.038, -12.582, 25.766], [11.724, -8.764, 25.766], [20.98, -8.764, 25.766], [18.666, -12.582, 25.766], [25.608, -16.4, 25.766], [23.294, -12.582, 25.766], [16.352, -13.854, 27.276], [14.038, -10.037, 27.276], [11.724, -6.219, 27.276], [20.98, -13.854, 27.276], [18.666, -10.037, 27.276], [25.608, -13.854, 27.276], [23.294, -10.037, 27.276]]}, "notes_on_the_results": {"known_limit": "The work to part is the strained film's, while the metal's surface energy is the unstrained one. The contact angle, the cap on the work of adhesion and any interface energy therefore mix the two, and may be biased where the strain changes the film's area by over 5%, as it does in this cell. The size of that bias wasn't calculated. There is no Hubbard U, and no spin unless the metal is a magnet, so the oxide's metal ions at the cut face may be poorly described. "}, "run_times": ["search of a film's placings with PET-MAD (162 atoms): 231 s on 16 vCPUs (AMD EPYC).", "r²SCAN+rVV10 relaxation of a slab, 5 runs (42 to 162 atoms): 43 to 679 s each on 16 vCPUs (AMD EPYC, Intel Xeon)."]}